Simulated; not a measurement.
{"formula": "SrCaSn2As2", "space_group": "P4mm", "property": "orbital make-up of the electronic states", "method": {"name": "r²SCAN+rVV10, with Löwdin's projections of the states", "program": "our DFT code", "known_error": "In our tests on 61 crystals, our DFT code and VASP agreed within 0.05 eV on a centre and 1 point on a share nine times in ten, but another choice of orbitals often changes a share by 10 to 60% of itself, and typically moves a centre by 0.1 eV, or by 0.3 for an early metal's d and 0.7 for a metal's p."}, "notes": ["Our DFT code projects the states on free atoms' orbitals, made orthogonal by Löwdin's method, and our own script averages over energy, so counts and shares are approximate.", "A shell's centre is the mean energy of the middle 80% of its filled states, over all its element's atoms, and its marks are the means around their 10% and 90% points. Its count includes its share of the bonds, so a formally empty shell has one too.", "Energies are from the Fermi level, and states are counted down to −17 eV. A shell may have gaps between its marks, so its centre is a mean and needn't be a level. Weight in a distant band can pull a mark far out, and the centre too.", "Densities of states are of both spins, and are converged to about 5%, except beside narrow peaks and in dips. Those at the Fermi level are averaged over about 0.1 eV, so beside a steep edge they take in its tail.", "The rest of the states lies in shells that aren't named, such as most elements' outer s, or in no orbital, as between the atoms. Most metals' empty p shells aren't projected on, so their neighbours' counts and shares take in part of that weight.", "The empty d shells of Sr and Ca are projected on for the shares, and not for the counts.", "The d shells of Sr and Ca are wide enough to take in part of the neighbours' states, so their weight at the Fermi level can be too high.", "These states are calculated without spin–orbit coupling, which would split Sn 5p."], "structure": {"cell": {"a": 4.335, "c": 9.024}, "sites": [["Sr", "1a", 0, 0, 0], ["Ca", "1b", 0.5, 0.5, 0.3335], ["Sn", "1a", 0, 0, 0.6234], ["Sn", "1b", 0.5, 0.5, 0.7171], ["As", "1a", 0, 0, 0.3416], ["As", "1b", 0.5, 0.5, 0.0015]], "relaxed_in": "r²SCAN+rVV10", "starting_structure": "a calculated one from the Open Quantum Materials Database"}, "values": {"filled_shells": {"Sn 5s": {"electrons_per_atom": 1.5, "centre_eV": -7.25, "lower_mark_eV": -10.8, "upper_mark_eV": -2.9}, "Sn 5p": {"electrons_per_atom": 2.5, "centre_eV": null, "lower_mark_eV": null, "upper_mark_eV": -1.0}, "As 4s": {"electrons_per_atom": 1.7, "centre_eV": -10.37, "lower_mark_eV": -11.0, "upper_mark_eV": -6.8}, "As 4p": {"electrons_per_atom": 4.4, "centre_eV": -2.02, "lower_mark_eV": -4.0, "upper_mark_eV": -0.8}}, "states_at_the_fermi_level_per_eV_per_atom": 0.26, "mean_states_per_eV_per_atom_in_ranges_from_the_fermi_level": {"−1.5 to 0 eV": 0.41, "−0.3 to 0 eV": 0.26, "0 to 0.3 eV": 0.27, "0 to 1.5 eV": 0.22}, "shares_at_the_fermi_level_percent": {"Sn 5p": 41, "As 4p": 37, "Sr 4d": 7, "Ca 3d": 6, "Sn 5s": 6, "the rest": 3}, "states_at_the_fermi_level_per_eV_per_atom_of_its_element": {"Sr 4d": 0.11, "Ca 3d": 0.088, "Sn 5s": 0.044, "Sn 5p": 0.33, "As 4s": 0.002, "As 4p": 0.29}}, "ground_state": {"method": "r²SCAN+rVV10", "program": "our DFT code", "energy_above_hull_meV_per_atom": 13, "magnetic_order": "none"}, "notes_on_the_results": {"notes": ["Part of Sn 5p lies far down, among the s bands, which pull its lower mark down to −8.5 eV, and can pull its centre too, which comes out at −3.23 eV, so neither is given as a value.", "Within 1.5 eV of the Fermi level the density of states, per eV and atom and averaged over about 0.1 eV, is highest (0.73) at the lower end of that range. Within 1.5 eV of the Fermi level it is lowest (0.15) at +0.80 eV."]}, "run_times": {"this_property": ["Our DFT code, r²SCAN+rVV10 single point with density of states, 2 runs (6 atoms, 256 k-points, 1,800-point k-mesh for the density of states): 15 to 17 s each on 16 vCPUs (AMD EPYC).", "Of these, the runs added for the analysis of the shells (methods run: r²SCAN+rVV10) used 4.5 vCPU-minutes.", "Of these, the runs added for the analysis of the Fermi level (methods run: r²SCAN+rVV10) used 4.0 vCPU-minutes.", "A calculation may also rest on runs that weren't added for it."]}}